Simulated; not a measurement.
{"reaction": "SiMe3(dmp) → SiMe3 + dmp", "what": "Loss of dmp from (3-dimethylaminopropyl)trimethylsilane as a radical, in the gas", "ligands": {"Me": "methyl", "dmp": "3-dimethylaminopropyl"}, "about": "Each species is calculated as one uncharged molecule in vacuum, in its lowest form found, whatever its form in a real solid, liquid or vapour. Molecules are chosen to fill series, and some have never been made.", "series": ["Loss of dmp from MMe3(dmp) as a radical, in the gas", "Loss of X from SiMe3X as a radical, in the gas", "Loss of dmp from Si(dmp)Z3 as a radical, in the gas"], "method": {"program": "The DFT code, in Gaussian basis sets, with all electrons and scalar relativity (X2C).", "structures": "Shapes, conformers and spins were searched with the learned potential OrbMol-v2. The lowest few of each spin were then relaxed in PBE0-D3(BJ), which also gave the harmonic vibrations. That used x2c-TZVPPall on C and H, and the energies' basis on other atoms.", "energies": "Single points on those structures, each with a search for lower electronic states, in x2c-TZVPPall (quadruple zeta from K on) with added diffuse functions, and with no counterpoise correction. Open shells are unrestricted, and so is a singlet where that lowers it. Each species has the spin that is lowest in ωB97M-V, which is the main method. ωB97M(2) is a double hybrid.", "CCSD(T)": "On restricted Hartree–Fock orbitals, in x2c-TZVPPall, plus MP2's change on going to x2c-QZVPPall with added diffuse functions. Hf to Hg instead have cc-pwCVTZ-PP and cc-pwCVQZ-PP, with core potentials. The valence is correlated, with any shells just under it, and the rest is frozen. It isn't extrapolated to a complete basis.", "thermal_terms": "An ideal gas at 1 bar, of rigid rotors with PBE0-D3(BJ)'s unscaled harmonic vibrations. The entropy of modes under about 100 cm⁻¹ is damped by Grimme's formula. Only one conformer counts, so entropies and free energies of floppy molecules are rough. All the methods share these terms, and the spin–orbit shift.", "charges_and_bond_orders": "Intrinsic charges and spin populations come from the DFT code's own form of intrinsic atomic orbitals, and bond orders are Wiberg–Mayer indices in similar orbitals.", "spin_orbit_coupling": "Only degenerate radicals' first-order lowering is counted, from their PBE0 orbitals, or for a free atom from the DFT code's built-in PBE atom."}, "check_against_measurements": "This reaction counts as unchecked, as the check had too few cases like it. On 36 measured main-group bond enthalpies (nearly all to H, halogens or alkyls, and none of them to Ga or In), ωB97M-V is off by a mean of 10 kJ/mol (3.1%), and passes the marks that were set beforehand.", "check_of_the_search": "Of 139 random reactions that were searched again, with 2.5 times the effort and other random starts, 0 of 263 species and 2 of 32 saddles came out over 4 kJ/mol lower. The largest fall in a barrier was 41 kJ/mol (13%). The reaction enthalpies moved by a mean of 0.1 kJ/mol (0.04%). That leaves out 1 whose repeat hadn't ended.", "products_less_reactants": {"enthalpy_at_298_K_kJ_per_mol": {"ωB97M-V": 379.8, "PBE0-D3(BJ)": 354.5, "r²SCAN-D4": 338.0, "ωB97M(2)": 379.0, "CCSD(T)": 372.2}, "agreement": "The 5 values agree on its sign. They span 42 kJ/mol, or 11% of ωB97M-V's.", "its_parts_kJ_per_mol": {"ωB97M-V electronic energy": 394.3, "spin–orbit shift": 0.0, "PBE0-D3(BJ) zero-point energy": -16.9, "heating to 298 K": 2.5}, "PBE0-D3(BJ)_entropy_at_298_K_J_per_mol_K": 195, "ωB97M-V_Gibbs_energy_at_1_bar_kJ_per_mol": {"298 K": 322, "500 K": 280, "700 K": 237}, "D3(BJ)_dispersion's_part_of_PBE0's_value_kJ_per_mol": 15.1}, "the_broken_bond_in_PBE0-D3(BJ)": {"ligand": "dmp", "binds": "by 1 of its 2 possible donor atoms", "distances_Å": {"Si–C": 1.878, "Si–N": 4.739}, "sum_of_those_bonds'_orders": 0.88, "relaxed_force_constant_N_per_m": 278, "ligand's_intrinsic_charge_e": -0.29, "ligand's_Bader_charge_e": -0.7, "electronic_energy_to_part_the_unrelaxed_fragments_kJ_per_mol": 409, "their_relaxation_afterwards_kJ_per_mol": {"the rest": -1, "the ligand": -40}}, "ceilings_on_the_rate": {"method": "A rough ceiling, as no path was searched: the equilibrium constant, times the rate at which the two products would rejoin if every collision of hard spheres 5 Å across did so, and at most kT/h. A barrier to rejoining, a change of spin or the need to line up makes the real rate lower, perhaps by powers of ten. It's the forward rate alone, in the high-pressure limit, so a small molecule at a reactor's pressure can be far slower, and a surface far faster. The rates aren't checked against measurements, and an error of 10 kJ/mol changes one 8-fold at 300 °C. The methods share their entropies, whose error can be tenfold too, and isn't in the spread.", "200 °C": {"log10_of_the_rate_per_s": {"ωB97M-V": -21.7, "PBE0-D3(BJ)": -18.9, "r²SCAN-D4": -17.1, "ωB97M(2)": -21.6, "CCSD(T)": -20.9}, "spread_across_methods_in_powers_of_ten": 4.6, "in_ωB97M-V": {"set_by": "the products' parting", "ΔH_kJ_per_mol": 379, "log10_of_the_prefactor_of_exp(−ΔH/RT)_per_s": 20.2}}, "300 °C": {"log10_of_the_rate_per_s": {"ωB97M-V": -14.3, "PBE0-D3(BJ)": -12.0, "r²SCAN-D4": -10.5, "ωB97M(2)": -14.3, "CCSD(T)": -13.6}, "spread_across_methods_in_powers_of_ten": 3.8, "in_ωB97M-V": {"set_by": "the products' parting", "ΔH_kJ_per_mol": 379, "log10_of_the_prefactor_of_exp(−ΔH/RT)_per_s": 20.2}}, "400 °C": {"log10_of_the_rate_per_s": {"ωB97M-V": -9.1, "PBE0-D3(BJ)": -7.2, "r²SCAN-D4": -5.9, "ωB97M(2)": -9.1, "CCSD(T)": -8.6}, "spread_across_methods_in_powers_of_ten": 3.2, "in_ωB97M-V": {"set_by": "the products' parting", "ΔH_kJ_per_mol": 378, "log10_of_the_prefactor_of_exp(−ΔH/RT)_per_s": 20.2}}}, "species": [{"species": "SiMe3(dmp)", "name": "(3-dimethylaminopropyl)trimethylsilane", "formula": "C8H21NSi", "spin": "singlet", "starts_relaxed": {"by the learned potential": 44, "by DFT, until clearly higher": 3}, "in_PBE0-D3(BJ)": {"bonds_to_the_centre": [{"ligand": "Me", "count": 3, "distances_Å": {"Si–C": 1.877}, "bond_order": 0.89, "relaxed_force_constant_N_per_m": 280, "ligand's_intrinsic_charge_e": -0.3}, {"ligand": "dmp", "count": 1, "binds": "by 1 of its 2 possible donor atoms", "distances_Å": {"Si–C": 1.878, "Si–N": 4.739}, "sum_of_those_bonds'_orders": 0.88, "relaxed_force_constant_N_per_m": 278, "ligand's_intrinsic_charge_e": -0.29}], "angles_degrees": {"C–Si–C": [109, 110]}, "centre's_charge_e": {"intrinsic": 1.19, "Bader": 2.84}, "dipole_moment_D": 0.46, "highest_filled_level_eV": -6.15, "orbital_gap_eV": 5.9, "zero_point_energy_kJ_per_mol": 731.0, "entropy_at_298_K_J_per_mol_K": 511, "strongest_harmonic_infrared_bands_[cm⁻¹,km/mol]": [[854, 160], [872, 122], [2931, 188], [3088, 67], [3125, 104]], "atoms_Å": "Si 0.000 0.000 0.000; C 0.262 1.099 1.499; H -0.643 1.664 1.734; H 1.067 1.817 1.323; H 0.530 0.514 2.383; C 1.574 -0.963 -0.343; H 2.407 -0.290 -0.557; H 1.858 -1.579 0.514; H 1.450 -1.625 -1.204; C -0.419 1.064 -1.486; H -1.333 1.636 -1.314; H -0.572 0.452 -2.378; H 0.383 1.774 -1.702; C -1.422 -1.181 0.332; C -1.199 -2.146 1.490; C -2.422 -2.987 1.825; N -3.599 -2.208 2.153; C -3.436 -1.442 3.364; C -4.770 -3.047 2.227; H -2.325 -0.593 0.523; H -1.632 -1.748 -0.584; H -0.381 -2.835 1.256; H -0.873 -1.602 2.382; H -2.671 -3.603 0.956; H -2.170 -3.685 2.648; H -2.622 -0.724 3.261; H -4.350 -0.881 3.566; H -3.224 -2.077 4.244; H -4.911 -3.572 1.281; H -4.706 -3.803 3.031; H -5.654 -2.434 2.411"}}, {"species": "SiMe3", "name": "trimethylsilicon", "formula": "C3H9Si", "spin": "doublet", "⟨S²⟩_in_ωB97M-V": 0.751, "starts_relaxed": {"by the learned potential": 16, "by DFT, until clearly higher": 1}, "in_PBE0-D3(BJ)": {"bonds_to_the_centre": [{"ligand": "Me", "count": 3, "distances_Å": {"Si–C": 1.879}, "bond_order": 0.93, "relaxed_force_constant_N_per_m": 273, "ligand's_intrinsic_charge_e": -0.28}], "angles_degrees": {"C–Si–C": [110]}, "centre's_charge_e": {"intrinsic": 0.85, "Bader": 2.1}, "centre's_intrinsic_spin_population": 0.89, "dipole_moment_D": 0.73, "highest_filled_level_eV": -5.2, "orbital_gap_eV": 3.71, "zero_point_energy_kJ_per_mol": 287.4, "entropy_at_298_K_J_per_mol_K": 337, "strongest_harmonic_infrared_bands_[cm⁻¹,km/mol]": [[725, 30], [860, 192], [1261, 46], [3029, 30], [3112, 22]], "atoms_Å": "Si 0.000 0.000 0.000; C 0.054 0.152 1.872; H -0.564 -0.611 2.349; H 1.072 0.048 2.250; H -0.323 1.133 2.182; C 1.090 1.308 -0.794; H 0.731 2.309 -0.529; H 1.080 1.225 -1.882; H 2.124 1.222 -0.457; C -1.767 0.159 -0.618; H -2.412 -0.603 -0.177; H -2.173 1.140 -0.350; H -1.819 0.059 -1.704"}}, {"species": "dmp", "name": "3-dimethylaminopropyl radical", "formula": "C5H12N", "smiles": "[CH2]CCN(C)C", "spin": "doublet", "⟨S²⟩_in_ωB97M-V": 0.753}], "run_times": ["search over shapes, conformers and spins, with the learned potential OrbMol-v2, 3 runs (13 to 31 atoms): 18 to 246 s each on 4 vCPUs (AMD EPYC).", "PBE0-D3(BJ) relaxations and vibrations, in the DFT code (31 atoms): 166 s on 16 vCPUs (AMD EPYC).", "single points in four functionals, with PBE0's charges and bond orders, in the DFT code (31 atoms): 119 s on 16 vCPUs (AMD EPYC).", "PBE0-D3(BJ) relaxations and vibrations, in the DFT code (13 atoms): 30 s on 4 vCPUs (AMD EPYC).", "single points in four functionals, with PBE0's charges and bond orders, in the DFT code (13 atoms): 47 s on 4 vCPUs (AMD EPYC).", "PBE0-D3(BJ) relaxations and vibrations, in the DFT code (18 atoms): 72 s on 8 vCPUs (AMD EPYC).", "single points in four functionals, with PBE0's charges and bond orders, in the DFT code (18 atoms): 45 s on 8 vCPUs (AMD EPYC).", "CCSD(T) in a triple-zeta basis, and MP2 in a quadruple-zeta one, in the DFT code (31 atoms): 36 s on one H200.", "CCSD(T) in a triple-zeta basis, and MP2 in a quadruple-zeta one, in the DFT code, 2 runs (13 to 18 atoms): 43 to 506 s each on 16 vCPUs (AMD EPYC).", "PBE0-D3(BJ) single points of the two unrelaxed fragments, in the DFT code (13 atoms): 6 s on 8 vCPUs (AMD EPYC)."]}